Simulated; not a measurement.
{"formula": "LiGaZrCl6", "space_group": "P-31c", "property": "relaxed structure and formation energy", "method": {"name": "r²SCAN+rVV10", "program": "dft"}, "notes": ["A learned potential took the relaxation's first steps, and DFT finished it. No distortion of lower symmetry was looked for, except any that an order of spins or orbitals brings, so the crystal may be unstable against one.", "The hull is built from a list of measured and predicted phases of these elements, in the same method. Most of those were relaxed by a learned potential and then loosely by DFT, which in a few left the potential's cell as it was.", "In our tests the cohesive energies of 22 transition metals missed by 0.4 eV per atom on average, and a compound carries its elements' errors in proportion.", "Our list of phases has no other structure of this formula, so none was compared.", "The gap of a halide in r²SCAN+rVV10 is typically 25 to 35% too narrow, by our tests."], "values": {"formation_energy_eV_per_atom": -1.858, "energy_above_hull_meV_per_atom": 36, "cohesive_energy_eV_per_atom": 3.91, "band_gap_eV": 2.31, "gap_is_direct": false, "least_direct_gap_eV": 2.54, "density_g_per_cm3": 2.76, "volume_Å3_per_atom": 25.49, "magnetic_order": "none", "dimensions_of_bonding": 3, "is_polar": false, "nearest_neighbours_Å": {"Zr–Cl": 2.48, "Li–Cl": 2.54, "Ga–Cl": 2.94}, "neighbours": {"Li": "6 Cl at 2.54 Å [LiCl₆ octahedron, angles 82 to 96°]", "Ga": "6 Cl at 2.94 Å [GaCl₆ octahedron]", "Zr": "6 Cl at 2.48 Å [ZrCl₆ octahedron, angles 85 to 96°]", "Cl": "1 Zr at 2.48 Å, 1 Li at 2.54 Å and 1 Ga at 2.94 Å"}, "shortest_distances_of_other_pairs_Å": {"Li–Zr": 3.75}, "lowest_mixture_of_other_formulas": [{"formula": "Li2ZrCl6", "space_group": "P-31c", "share_of_atoms": 0.5, "formation_energy_eV_per_atom": -2.168, "structure_is_by_analogy": true}, {"formula": "ZrCl4", "space_group": "P2/c", "share_of_atoms": 0.278, "formation_energy_eV_per_atom": -2.161, "structure_is_from": "the Materials Project"}, {"formula": "GaCl2", "space_group": "C2/m", "share_of_atoms": 0.167, "formation_energy_eV_per_atom": -1.258, "structure_is_by_analogy": true}, {"formula": "Ga", "share_of_atoms": 0.056}], "energy_above_that_mixture_meV_per_atom": 36}, "structure": {"cell": {"a": 6.499, "c": 12.544}, "sites": [["Li", "2c", "1/3", "2/3", 0.25], ["Ga", "2b", 0, 0, 0], ["Zr", "2d", "2/3", "1/3", 0.25], ["Cl", "12i", 0.0076, 0.3723, 0.6361]], "relaxed_in": "r²SCAN+rVV10", "before_relaxation": {"source": "a calculated one from the Alexandria database", "space_group": "P-31c", "cell": {"a": 6.619, "c": 13.057}, "sites": [["Li", "2c", "1/3", "2/3", 0.25], ["Ga", "2b", 0, 0, 0], ["Zr", "2d", "2/3", "1/3", 0.25], ["Cl", "12i", 0.0113, 0.3732, 0.6401]]}}, "notes_on_the_results": {"notes": ["Through its 6 Cl, Li shares edges with 3 Zr, and corners with 6 Ga. Through its 6 Cl, Ga shares corners with 6 Li and 6 Zr. Through its 6 Cl, Zr shares edges with 3 Li, and corners with 6 Ga.", "The formation energy is relative to bcc Li, α-Ga, ω-Zr (lower in r²SCAN+rVV10 than its usual form) and Cl₂ molecules.", "The GaCl₂ in the mixture lies 30 meV per atom below a measured form, which is in space group Pnna (COD 2107309).", "No moments survive from a start with parallel spins.", "The band gap is indirect, from Γ to M. The least direct gap lies at Γ."], "on_the_method": {"known_error": "On compounds with a large volume per atom in our tests, it missed measured formation enthalpies by 0.06 eV per atom and volumes by 1.7% on average. Its competing phases and elements may have used any of our builds. Put on one zero, their energies agreed within 0.13 meV per atom in nine of ten, but about one magnetic run in fifty ended in another state."}}, "run_times": {"relaxation_and_ground_state": ["The learned potential PET-MAD, first guess at the structure, which DFT may not use (18 atoms): 14 s on 4 vCPUs (AMD EPYC).", "r²SCAN+rVV10 single point (18 atoms, 32 k-points, spin-polarised): 36 s on 4 vCPUs (Intel Xeon).", "r²SCAN+rVV10 relaxation, 2 runs (18 atoms): 6 s (32 k-points, 7 steps) and 12 s (108 k-points, 2 steps) on 16 vCPUs.", "r²SCAN+rVV10 single point with band energies, 2 runs (18 atoms, 32 k-points): 3 s (bands at 16 k-points) and 12 s (bands at 30 k-points) on 16 vCPUs.", "Together these used 12 vCPU-minutes."]}}